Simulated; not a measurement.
{"formula": "CaCoIn4", "space_group": "Pmma", "property": "orbital make-up of the electronic states", "method": {"name": "r²SCAN, with Löwdin's projections of the states", "program": "our DFT code", "known_error": "In our tests on 61 crystals, our DFT code and VASP agreed within 0.05 eV on a centre and 1 point on a share nine times in ten, but another choice of orbitals often changes a share by 10 to 60% of itself, and typically moves a centre by 0.1 eV, or by 0.3 for an early metal's d and 0.7 for a metal's p."}, "notes": ["Our DFT code projects the states on free atoms' orbitals, made orthogonal by Löwdin's method, and our own script averages over energy, so counts and shares are approximate.", "A shell's centre is the mean energy of the middle 80% of its filled states, over all its element's atoms, and its marks are the means around their 10% and 90% points. Its count includes its share of the bonds, so a formally empty shell has one too.", "Energies are from the Fermi level, and states are counted down to −12 eV, or −17 for In 5s and In 5p. A shell may have gaps between its marks, so its centre is a mean and needn't be a level. Weight in a distant band can pull a mark far out, and the centre too.", "Densities of states are of both spins, and are converged to about 5%, except beside narrow peaks and in dips. Those at the Fermi level are averaged over about 0.1 eV, so beside a steep edge they take in its tail.", "The rest of the states lies in shells that aren't named, such as most elements' outer s, or in no orbital, as between the atoms. Most metals' empty p shells aren't projected on, so their neighbours' counts and shares take in part of that weight.", "The empty d shell of Ca is projected on for the shares, and not for the counts.", "The d shell of Ca is wide enough to take in part of the neighbours' states, so its weight at the Fermi level can be too high.", "These states are calculated without spin–orbit coupling, which would split In 5p.", "The remaining notes are on the crystal's structure and ground state.", "r²SCAN puts the magnetic metals Cr, Fe and Co too low in energy beside many of their compounds, so one that has been made can seem unstable, most of all where that element is among its competing phases."], "caution": "The crystal's structure or ground state is in some doubt; see the notes after the results.", "values": {"filled_shells": {"Co 3d": {"electrons_per_atom": 8.0, "centre_eV": -1.36, "lower_mark_eV": -2.5, "upper_mark_eV": -0.5}, "In 5s": {"electrons_per_atom": 1.2, "centre_eV": -5.56, "lower_mark_eV": -8.9, "upper_mark_eV": -2.0}, "In 5p": {"electrons_per_atom": 2.3, "centre_eV": -3.1, "lower_mark_eV": -7.5, "upper_mark_eV": -0.6}}, "states_at_the_fermi_level_per_eV_per_atom": 0.26, "mean_states_per_eV_per_atom_in_ranges_from_the_fermi_level": {"−1.5 to 0 eV": 0.89, "−0.3 to 0 eV": 0.37, "0 to 0.3 eV": 0.23, "0 to 1.5 eV": 0.4}, "shares_at_the_fermi_level_percent": {"In 5p": 44, "Co 3d": 34, "Ca 3d": 12, "In 5s": 6, "the rest": 4}, "states_at_the_fermi_level_per_eV_per_atom_of_its_element": {"Ca 3d": 0.19, "Co 3d": 0.53, "In 5s": 0.025, "In 5p": 0.17}}, "structure": {"cell": {"a": 8.538, "b": 4.213, "c": 7.419}, "sites": [["Ca", "2e", 0.25, 0, 0.4009], ["Co", "2e", 0.25, 0, 0.8151], ["In", "2a", 0, 0, 0], ["In", "2f", 0.25, 0.5, 0.0645], ["In", "4j", 0.0701, 0.5, 0.6889]], "relaxed_in": "r²SCAN", "starting_structure": "a calculated one from the Open Quantum Materials Database"}, "ground_state": {"method": "r²SCAN", "program": "our DFT code", "energy_above_hull_meV_per_atom": 57, "magnetic_order": "antiferromagnetic", "kind_of_order_is_decided_in_this_method": false}, "notes_on_the_results": {"notes": ["Within 1.5 eV of the Fermi level the density of states, per eV and atom and averaged over about 0.1 eV, is highest (1.39) at −1.15 eV. It stays above half of that from −2.23 to −0.38 eV, which reaches beyond those 1.5 eV. Within 1.5 eV of the Fermi level it is lowest (0.20) at +0.50 eV.", "The remaining notes are on the crystal's structure and ground state.", "The magnetic order is undecided, since the lowest states are too close to rank with confidence. Only some starts reach its moments, and DFT often gives such a metal moments that the real one lacks, so this one's may not be real."]}, "run_times": {"this_property": ["Our DFT code, r²SCAN single point with density of states, 2 runs (24 atoms, 100 k-points, 576-point k-mesh for the density of states, spin-polarised): 98 s to 3.0 min each on 16 vCPUs (AMD EPYC).", "Of these, the runs added for the analysis of the shells (methods run: r²SCAN) used 47 vCPU-minutes.", "Of these, the runs added for the analysis of the Fermi level (methods run: r²SCAN) used 26 vCPU-minutes.", "A calculation may also rest on runs that weren't added for it."]}}